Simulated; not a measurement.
{"film": "amorphous In–Zn oxide (In:Zn = 1:3)", "defect": "a proton", "series": "Protons in whole cells of amorphous In–Ga–Zn oxides, from film to film", "method": "Plane-wave PAW DFT in our DFT code, at the one k-point (¼, ¼, ¼) and at the film's own fixed lattice. r²SCAN found the structures, with the middle of a smooth cutoff at 330 eV in the searches and then at 540 eV. HSE06, DD-PBE0 and HISS are single points at those structures, at 510 eV. DD-PBE0 has 1/ε∞ = 0.252 of exact exchange, by the film's calculated ε∞, and HISS is a double range-separated hybrid. An even number of electrons was relaxed without spin, and then tested for a lower magnetic state in r²SCAN, but not in the hybrids. \"HSE06, relaxed\" has each structure converged again in HSE06. The search alone was at the k-point (½, ½, ½). A site is named by the metals about its O in the perfect film. The proton was relaxed from three starts on every O, and from more on the lower ones, with no anneal of the film. The hydride was relaxed in holes throughout the cell, and again about the lowest. A minimum or a hop wasn't kept if its atoms that move over 0.5 Å are 20 or more, and form a chain across the cell, and so join their own images. A glass can relax for good when it's disturbed. So at low or limiting minima the defect was undone and the film relaxed, and any gain of over 0.05 eV was added back there, and at each minimum that is nearer to that film than to the first. That test can miss a gain, so a low site may still owe some of its depth to one. It can also find a gain that a form hadn't taken, which puts that form too high. H⁻ was also searched at a few single sites of the same cell, at (¼, ¼, ¼) and with its hops. The lowest of those forms count too where, after tests for a chain and for a gain, they lie clearly under the others in r²SCAN or in a hybrid's single point. At −1, H was also searched throughout the cell as a hydroxyl beside two electrons that metals trap, mostly by drawing two metals together as the O between them made way. That search was at (¼, ¼, ¼), and passed over any form whose undoing left the glass itself lower. Each such form has its own correction for images. It had no hops, so how fast it arises is unknown. Hops between those minima were then tried in rounds, the likeliest to carry the flow first, by nudged elastic bands or from guessed saddles, and each saddle was converged and relaxed down both sides. It gets the lesser of their gains, and lies no lower than either. A converged elastic band also joins its own ends, at its top, and a low one that failed to was run longer, with twice the images. A band can step over a narrow saddle or a gain, or pass through a minimum or a hop that spans the cell, and so may join its ends too low. The search paired only minima whose O lie within 3.5 Å in the perfect film, and tried at most two hops between two O. But the film can shift two O together, so a last stage also allowed pairs whose O lie further apart, and any hop that was guessed to be low. It tried those that were likely to lower the way across, in up to six rounds. The long-range barrier is the top of the lowest way that was found from a site to its own periodic image, over the cell's lowest site, without the zero-point energy. The diffusivity D is that of one defect in equilibrium on the whole periodic network, as the mean of three axes. The search aims at the lowest way in any direction, so D is often that of one channel, which repeats from cell to cell. Rates are from harmonic transition-state theory with quantum modes and no thermal expansion, times Skodje and Truhlar's tunnelling factor for a parabolic barrier. A prefactor is one saddle's rate divided by exp(−barrier/kT), so it includes the zero-point energy, which the barrier leaves out. Every method's rate has r²SCAN's prefactor, in which any other mode within 15 cm⁻¹ of zero counts as 15. The modes are the whole cell's, at the search's settings. A site's share of the time includes its vibrations' free energy, and a rate from the lowest site counts only for that site's share. Only the sites and saddles that matter most were converged at 540 eV, and have their own hybrids and modes. The rest keep the search's energies, moved as those moved on average, though a hybrid can reorder them by a few tenths of an eV. A linear fit of ours, of the hybrids' energies to interatomic distances, then picked any further minima of charge +1 that a hybrid might put under the lowest, and up to three of those were converged too. One was passed over if it lay in another relaxed film, or if its own or a neighbour's undoing showed a gain in r²SCAN, or by that fit one of over half its depth in a hybrid. No value is the fit's. It also picked saddles to converge, where their assumed heights made a hybrid's way across seem too low or too high. A step's free energy is never taken as lower than that of either end. Where unconverged minima more than halved D in that way, the weightiest were converged too. A missed hop would make D too low, and a missed deeper site too high. A real film also has rarer and deeper sites than one cell, and other defects that trap, so fewer defects should move more slowly there. A formation energy has the Fermi level at the same method's conduction edge, with the atoms at rest, counts O from ½O₂ and H from ½H₂, and has Kumagai and Oba's correction for a charge's images, as the mean over the cell's converged structures at that charge. The level is the Fermi level at which the lowest forms that were found at the two charges tie, wherever they lie in the cell. It's counted from that edge, so one in the gap is negative. D at the edge is for the Fermi level at the conduction edge, if the proton freely becomes the cell's lowest hydride or, where that was searched, its lowest hydroxyl beside two trapped electrons, which are assumed not to move. It counts H's own three modes in each. A hydride can in fact hop, which may raise it by several decades where the (+1/−1) level is in the gap, while a lower form at −1 would lower it. In, Ga and Zn count as bonded to O within 2.65, 2.35 and 2.5 Å, and to H within 2.45, 2.2 and 2.25. A bond to O is broken or made if it passes that by 0.15 Å on both sides. Each quantity is over those cells that have it.", "film's_making": "The film is modelled by 7 cubic, periodic and stoichiometric cells of 153 atoms, with no surface and no hydrogen of their own. A learned potential cooled each from a melt, at 30 K/ps from 1,900 to 700 K, at no pressure. Most compositions were cooled more slowly, but those like this one then tend to crystallise. 3 more of this film's cells were dropped for beginning to crystallise. r²SCAN relaxed the cells to zero pressure, though a cube keeps a shear stress of about 1 GPa, and aged them: it put a vacancy (neutral, and +2) or a proton at each O, or a hydride beside each metal atom, relaxed, undid that and relaxed again, and kept any form that was over 0.04 eV lower with no O–O or metal–metal bond. A wider search can still find lower ones. A sputtered or ALD film isn't made so, and its structure may differ.", "known_errors": {"sites": "In six cells of different compositions, r²SCAN's search for the proton went on with more starts at every O and about 70% more hops, which lowered the lowest site in one, by 0.06 eV. An anneal by a learned potential, of 32 ps at up to 900 K, then led to a deeper site in two, by 0.12 and 0.18 eV (9 and 15% of the long-range barrier), or in all six, by up to 0.5, if changes that span the cell count. None of those cells was of lowered density. Some of a site's depth in a hybrid may be a gain of the film's that r²SCAN lacks. The remaining tests were of defects at single sites in such films. Forms in five compositions were relaxed again in cells eight times as large, in r²SCAN at the lower cutoff and with no new search. Some bare vacancies then gave their electrons to the band, and fell by 0.4 to 1.5 eV (30% of r²SCAN's gap or more), so the small cell can hold forms that a film wouldn't. They were all three neutral ones whose filled level lay within 0.3 eV of the conduction edge, three of 13 from there to 0.7, and seven of nine at +1 within 0.6, but none of 13 deeper forms. With electrons kept at the defect, 39 levels moved by 0.05 eV (root mean square; 4% of that gap), and 81 formation energies by 0.06, but 20 others, in which more than five atoms move over 0.5 Å, by 0.18 (15%). At the same structures, 16 r²SCAN levels differed in VASP by 0.04 eV, and 40 formation energies by 0.07 (root mean squares; 3 and 5% of the gap). From each method's conduction edge, 29 levels lay on average 0.57 eV higher in r²SCAN than in the RPA with G₀W₀'s edge, and 0.40 higher in HSE06 (19 and 14% of G₀W₀'s gap). DD-PBE0's and HISS's differed from the RPA's by 2 and 5% of it (root mean squares), though their gaps are 17% wider. Those tests were made before the hydroxyl was searched at −1. With about twice the starts its energy stayed within 0.05 eV at 17 of 24 sites, fell at six, by up to 0.3 eV (about 25% of r²SCAN's gap), and rose at one, by 0.4. A site then also starts from the whole cell's other minima, which lowered about one in eight, by a median of 0.3 eV and up to 1.2. Others may be missed by as much. In cells eight times as large, 20 forms with two electrons trapped beside one H were relaxed again too. Five of the nine whose filled level lay over r²SCAN's conduction edge or within 0.3 eV of it gave them to the band, but none of 11 deeper ones. With their electrons kept, their levels moved by 0.05 eV (root mean square; 3% of r²SCAN's gap). With the hydroxyl, 13 r²SCAN levels differed in VASP by 0.02 eV (2% of the gap), and 11 lay on average 0.57 eV over the RPA's, HSE06's 0.36 over, DD-PBE0's 0.04 under and HISS's 0.06 over (19, 12, 1 and 2% of G₀W₀'s gap). The correction for images puts its whole charge at the H, which by a model of two point charges lowers its level by about 0.02 eV.", "diffusion": "In six cells of different compositions, r²SCAN's search went on with more starts at every O and about 70% more hops, but within its limits on which minima it pairs. That moved the barrier by at most 0.04 eV (3%), and D at 300 °C by at most 0.4 of a decade. An anneal by a learned potential, of 32 ps at up to 900 K, then led to a deeper site in two, by 0.12 and 0.18 eV (9 and 15% of the barrier, and about a decade in D), or in all six, by up to 0.5, if changes that span the cell count. In 14 cells the lowest site and the two weightiest saddles were converged again in a cell eight times as large, in r²SCAN at the lower cutoff and with no new search. The heights of 27 saddles moved by 0.12 eV (root mean square; 9% of the mean barrier), and by up to 0.3, while 1 didn't converge. None of those cells was of lowered density. Some of a site's depth in a hybrid may be a gain of the film's that r²SCAN lacks. The remaining tests were of single hops in such films. At the full cutoff and with opposite finite differences, 12 hops' r²SCAN prefactors moved by 0.08 of a decade (root mean square; 20%), but the harmonic approximation itself wasn't tested. At the same structures, 31 r²SCAN barriers differed in VASP by 0.05 eV (root mean square; 6%). Against the RPA at the same structures, 36 barriers of defects with H were on average 12% lower in r²SCAN, and 7 to 8% in HSE06 and DD-PBE0, while HISS's scattered by 12%. For 24 of bare vacancies, the root mean square difference was 5% in HSE06 and DD-PBE0, 10% in r²SCAN and 14% in HISS."}, "lab_check": {"sites": "We found no measured thermodynamic level or formation energy of this defect in an amorphous film, so those and their trends with composition are unchecked. r²SCAN and HSE06 make H a shallow donor in crystalline ZnO, In₂O₃ and β-Ga₂O₃, as H or muonium is observed to be, while DD-PBE0 and HISS put its (+1/−1) level 0.3 eV under β-Ga₂O₃'s conduction edge. In dense amorphous InGaZnO₄ each method makes the lowest H⁺ stabler than the lowest H⁻ up to the conduction edge, in all eight cells, and in HSE06 no neutral atom was stable at any of 58 sites, as measured carriers and muons imply. A hydroxyl beside two trapped electrons, which was searched after that check, is stabler than the cell's lowest H⁺ at the edge in one of them in DD-PBE0 and HISS, and in none in r²SCAN or HSE06. With no bar set, H⁻'s filled level there (at the 50 or so sites where it stood out from the valence band) was on average 27% shallower in HSE06 than a measured state that grows with H but may be OH's, and 3 to 6% deeper in HISS and DD-PBE0. Five of hydrogen's harmonic wavenumbers in crystalline ZnO and In₂O₃ were 5.3% from measured ones in r²SCAN (root mean square, with the stretches' anharmonicity taken out), which just misses our bar of 5%. HSE06's gap of amorphous InGaZnO₄ is 21% under measured ones, and DD-PBE0's and HISS's are 8 to 9% over.", "diffusion": "For H⁺ in crystalline In₂O₃, HSE06's diffusivity at 450 °C was 6 times the measured one, within our bar of 30 times, but its activation energy was 44% (0.21 eV) too high, which misses our bar of 25%. In amorphous InGaZnO₄, HSE06's diffusivity (a geometric mean of eight cells) was off from four measured ones by a factor of 12 (from the logarithms' root mean square), within the bar of 30, being about 12 times too low at 100 °C and 19 times too high at 400. Its activation energy was 54% (0.44 eV) over the slope through those four, which misses the bar of 25%, and the other methods' were 46 to 68% over. The search was widened after the first comparison, in which HSE06 had a factor of 14 and 61%. The four are from one study, by way of a later paper's figure, of films rich in H whose ratio we took to be 1:1:1, and don't lie on one line: deuterium's slope up to 200 °C is 0.89 eV, and H's from 300 °C is 1.29. In crystalline ZnO, where we set no bar as measured slopes disagree, HSE06's diffusivity at 300 °C was about 85 times two measured ones, which traps may lower. Models of films' anneals and transistors' drift that were built on like calculations have missed their tests against measurements."}, "density_g/cm³": 6.03, "cells": 7, "the level (+1/−1) between a cell's lowest forms, with H⁻ alone at −1, from the conduction edge, in eV": {"cells": 7, "mean": {"r²SCAN": 1.34, "HSE06": 1.19, "DD-PBE0": 0.88, "HISS": 0.84, "HSE06, relaxed": 1.16}, "standard_deviation": {"r²SCAN": 0.1, "HSE06": 0.09, "DD-PBE0": 0.1, "HISS": 0.12, "HSE06, relaxed": 0.09}, "least": {"r²SCAN": 1.15, "HSE06": 1.01, "DD-PBE0": 0.69, "HISS": 0.64, "HSE06, relaxed": 0.98}, "most": {"r²SCAN": 1.42, "HSE06": 1.3, "DD-PBE0": 0.99, "HISS": 1.01, "HSE06, relaxed": 1.27}}, "the level (+1/−1) between a cell's lowest forms, with the lower of H⁻ and a hydroxyl beside two trapped electrons, from the conduction edge, in eV": {"cells": 7, "mean": {"r²SCAN": 1.14, "HSE06": 0.96, "DD-PBE0": 0.65, "HISS": 0.64, "HSE06, relaxed": 0.92}, "standard_deviation": {"r²SCAN": 0.22, "HSE06": 0.22, "DD-PBE0": 0.22, "HISS": 0.21, "HSE06, relaxed": 0.21}, "least": {"r²SCAN": 0.73, "HSE06": 0.56, "DD-PBE0": 0.26, "HISS": 0.27, "HSE06, relaxed": 0.53}, "most": {"r²SCAN": 1.39, "HSE06": 1.2, "DD-PBE0": 0.9, "HISS": 0.89, "HSE06, relaxed": 1.17}, "note": "In 6 of those cells it rests on a trap that is shallow in r²SCAN, and half or more of such forms ionised in a larger cell."}, "a cell's lowest formation energy at charge +1, with the Fermi level at the conduction edge, in eV": {"cells": 7, "mean": {"r²SCAN": -1.51, "HSE06": -1.35, "DD-PBE0": -1.05, "HISS": -1.05, "HSE06, relaxed": -1.32}, "standard_deviation": {"r²SCAN": 0.24, "HSE06": 0.24, "DD-PBE0": 0.24, "HISS": 0.25, "HSE06, relaxed": 0.23}, "least": {"r²SCAN": -1.78, "HSE06": -1.66, "DD-PBE0": -1.36, "HISS": -1.4, "HSE06, relaxed": -1.63}, "most": {"r²SCAN": -1.09, "HSE06": -0.93, "DD-PBE0": -0.63, "HISS": -0.66, "HSE06, relaxed": -0.91}}, "a cell's lowest formation energy at charge −1 as H⁻, with the Fermi level at the conduction edge, in eV": {"cells": 7, "mean": {"r²SCAN": 1.17, "HSE06": 1.03, "DD-PBE0": 0.71, "HISS": 0.63, "HSE06, relaxed": 1.0}, "standard_deviation": {"r²SCAN": 0.09, "HSE06": 0.08, "DD-PBE0": 0.08, "HISS": 0.08, "HSE06, relaxed": 0.08}, "least": {"r²SCAN": 1.06, "HSE06": 0.94, "DD-PBE0": 0.62, "HISS": 0.54, "HSE06, relaxed": 0.91}, "most": {"r²SCAN": 1.3, "HSE06": 1.17, "DD-PBE0": 0.85, "HISS": 0.77, "HSE06, relaxed": 1.14}}, "the long-range barrier at charge +1, in eV": {"cells": 7, "mean": {"r²SCAN": 1.34, "HSE06": 1.38, "DD-PBE0": 1.38, "HISS": 1.41, "HSE06, relaxed": 1.37}, "standard_deviation": {"r²SCAN": 0.19, "HSE06": 0.18, "DD-PBE0": 0.17, "HISS": 0.15, "HSE06, relaxed": 0.17}, "least": {"r²SCAN": 1.02, "HSE06": 1.08, "DD-PBE0": 1.08, "HISS": 1.13, "HSE06, relaxed": 1.08}, "most": {"r²SCAN": 1.56, "HSE06": 1.56, "DD-PBE0": 1.55, "HISS": 1.53, "HSE06, relaxed": 1.56}}, "D's activation energy from 100 to 400 °C, in eV": {"cells": 7, "mean": {"r²SCAN": 1.29, "HSE06": 1.31, "DD-PBE0": 1.31, "HISS": 1.32, "HSE06, relaxed": 1.31}, "standard_deviation": {"r²SCAN": 0.22, "HSE06": 0.22, "DD-PBE0": 0.21, "HISS": 0.16, "HSE06, relaxed": 0.21}, "least": {"r²SCAN": 0.95, "HSE06": 0.96, "DD-PBE0": 0.97, "HISS": 1.06, "HSE06, relaxed": 0.96}, "most": {"r²SCAN": 1.55, "HSE06": 1.53, "DD-PBE0": 1.53, "HISS": 1.5, "HSE06, relaxed": 1.53}}, "the formation energy at charge +1 at the top of the lowest way of hops across a cell, with the Fermi level at the conduction edge, in eV": {"cells": 7, "mean": {"r²SCAN": -0.17, "HSE06": 0.02, "DD-PBE0": 0.33, "HISS": 0.36, "HSE06, relaxed": 0.05}, "standard_deviation": {"r²SCAN": 0.1, "HSE06": 0.13, "DD-PBE0": 0.13, "HISS": 0.14, "HSE06, relaxed": 0.13}, "least": {"r²SCAN": -0.35, "HSE06": -0.17, "DD-PBE0": 0.13, "HISS": 0.13, "HSE06, relaxed": -0.15}, "most": {"r²SCAN": -0.08, "HSE06": 0.16, "DD-PBE0": 0.47, "HISS": 0.5, "HSE06, relaxed": 0.18}}, "log10 of D, in cm²/s, at 100 °C": {"cells": 7, "mean": {"r²SCAN": -18.5, "HSE06": -18.8, "DD-PBE0": -18.8, "HISS": -18.9, "HSE06, relaxed": -18.8}, "standard_deviation": {"r²SCAN": 2.7, "HSE06": 2.8, "DD-PBE0": 2.7, "HISS": 2.2, "HSE06, relaxed": 2.7}}, "log10 of D, in cm²/s, at 200 °C": {"cells": 7, "mean": {"r²SCAN": -14.9, "HSE06": -15.1, "DD-PBE0": -15.1, "HISS": -15.2, "HSE06, relaxed": -15.0}, "standard_deviation": {"r²SCAN": 2.1, "HSE06": 2.1, "DD-PBE0": 2.1, "HISS": 1.7, "HSE06, relaxed": 2.1}}, "log10 of D, in cm²/s, at 300 °C": {"cells": 7, "mean": {"r²SCAN": -12.5, "HSE06": -12.6, "DD-PBE0": -12.7, "HISS": -12.7, "HSE06, relaxed": -12.6}, "standard_deviation": {"r²SCAN": 1.8, "HSE06": 1.7, "DD-PBE0": 1.7, "HISS": 1.5, "HSE06, relaxed": 1.7}}, "log10 of D, in cm²/s, at 400 °C": {"cells": 7, "mean": {"r²SCAN": -10.8, "HSE06": -10.9, "DD-PBE0": -11.0, "HISS": -11.0, "HSE06, relaxed": -10.9}, "standard_deviation": {"r²SCAN": 1.5, "HSE06": 1.5, "DD-PBE0": 1.5, "HISS": 1.2, "HSE06, relaxed": 1.5}}, "log10 of D at the edge, in cm²/s, at 100 °C": {"cells": 7, "mean": {"r²SCAN": -18.5, "HSE06": -18.8, "DD-PBE0": -18.8, "HISS": -18.9, "HSE06, relaxed": -18.8}, "standard_deviation": {"r²SCAN": 2.7, "HSE06": 2.8, "DD-PBE0": 2.7, "HISS": 2.2, "HSE06, relaxed": 2.7}}, "log10 of D at the edge, in cm²/s, at 200 °C": {"cells": 7, "mean": {"r²SCAN": -14.9, "HSE06": -15.1, "DD-PBE0": -15.1, "HISS": -15.2, "HSE06, relaxed": -15.0}, "standard_deviation": {"r²SCAN": 2.1, "HSE06": 2.1, "DD-PBE0": 2.1, "HISS": 1.7, "HSE06, relaxed": 2.1}}, "log10 of D at the edge, in cm²/s, at 300 °C": {"cells": 7, "mean": {"r²SCAN": -12.5, "HSE06": -12.6, "DD-PBE0": -12.7, "HISS": -12.7, "HSE06, relaxed": -12.6}, "standard_deviation": {"r²SCAN": 1.8, "HSE06": 1.7, "DD-PBE0": 1.7, "HISS": 1.5, "HSE06, relaxed": 1.7}}, "log10 of D at the edge, in cm²/s, at 400 °C": {"cells": 7, "mean": {"r²SCAN": -10.8, "HSE06": -10.9, "DD-PBE0": -11.0, "HISS": -11.0, "HSE06, relaxed": -10.9}, "standard_deviation": {"r²SCAN": 1.5, "HSE06": 1.5, "DD-PBE0": 1.5, "HISS": 1.2, "HSE06, relaxed": 1.5}}, "r²SCAN's_energy_at_charge_+1,_over_its_cell's_mean,_by_the_metals_about_the_O_eV": {"InZn2": "-0.37, with a standard deviation of 0.24 over 17 sites", "Zn3": "-0.36, with a standard deviation of 0.17 over 12 sites", "In2Zn": "-0.22, with a standard deviation of 0.22 over 15 sites", "Zn4": "-0.10, with a standard deviation of 0.39 over 113 sites", "InZn3": "0.03, with a standard deviation of 0.37 over 213 sites", "In3Zn": "0.03, with a standard deviation of 0.28 over 38 sites", "In2Zn2": "0.12, with a standard deviation of 0.34 over 123 sites", "InZn4": "0.14, with a standard deviation of 0.23 over 15 sites"}}